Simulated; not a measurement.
{"formula": "LiFeAlF6", "space_group": "P4_2nm", "property": "magnetic ground state among collinear orders", "method": {"name": "r²SCAN+U (U = 2.5 eV on Fe)", "program": "dft", "known_error": "On oxides and halides with a U in our tests, it told rightly whether a magnet has a net moment or is an antiferromagnet in 158 of 184, missed measured ordered moments by 0.3 μB on average, and gave an order to 10 of 11 that really have none. Its competing phases and elements may have used any of our builds. Put on one zero, their energies agreed within 0.13 meV per atom in nine of ten, but about one magnetic run in fifty ended in another state."}, "notes": ["The moments are spins alone, and a site's is that within a sphere whose radius is about 0.4 of its atom's shortest bond.", "A label such as F1 counts that element's sites, in the structure's order.", "In our tests on five chlorides and bromides, the gap in r²SCAN with a U was up to 1.5 eV too narrow. We have tested no fluoride, whose gap may be several eV too narrow."], "caution": "Some of these results are doubtful; see the notes after them.", "structure": {"cell": {"a": 4.573, "c": 9.033}, "sites": [["Li", "2a", 0, 0, 0], ["Fe", "2a", 0, 0, 0.3276], ["Al", "2a", 0, 0, 0.6616], ["F", "4c", 0.1881, 0.1881, 0.8126], ["F", "4c", 0.1924, 0.1924, 0.5154], ["F", "4c", 0.2212, 0.2212, 0.1588]], "relaxed_in": "r²SCAN+U (U = 2.5 eV on Fe)", "starting_structure": "a calculated one from the Alexandria database"}, "values": {"magnetic_order": "ferromagnetic", "kind_of_order_is_decided_in_this_method": false, "net_moment_μB_per_formula_unit": 4.0, "magnetisation_T": 0.49, "site_moments_μB": {"Fe": 3.48, "F1": 0.03}, "list_of_orders": [{"order": "spins opposed in half of the Fe–Fe pairs at 4.57 Å and half at 5.55 Å", "energy_meV_per_magnetic_atom": -0.3}, {"order": "parallel spins", "energy_meV_per_magnetic_atom": 0}, {"order": "spins opposed in all of the Fe–Fe pairs at 4.57 Å and half at 5.55 Å", "energy_meV_per_magnetic_atom": 0.1}, {"order": "spins opposed in none of the Fe–Fe pairs at 4.57 Å and half at 5.55 Å", "energy_meV_per_magnetic_atom": 0.2}]}, "ground_state": {"method": "r²SCAN+U", "program": "dft", "energy_above_hull_meV_per_atom": 0}, "notes_on_the_results": {"notes": ["By their coarse meshes of k-points, the list's energies can be several meV off.", "The lowest orders that were compared lie within 1 meV per magnetic atom of each other, so in this method the crystal would order only below about 10 K, if at all, unless other pairs of spins couple more strongly.", "The magnetic order is undecided, since the lowest states are too close to rank with confidence. One of them has opposed spins and no net moment, and the values are for another.", "No state is clearly lower than this one, of those found from eight collinear starts. The list's distances and energies, per Fe, are from rougher runs with fewer k-points, on the structure relaxed from parallel spins. With the full k-points, and relaxed only where that promised a gain, the best other state lies 0.3 meV per Fe lower. That is so slight that parallel spins are shown by convention. The list leaves out further states, from +0.3 up.", "The electrons with a U may settle in several states, and this is the lowest that a search found in this cell."]}}